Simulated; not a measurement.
{"material": "amorphous Ga₀.₈Sc₀.₂O₁.₀₉N₀.₂₇ on GaN", "family": "amorphous insulators on GaN and silicon carbide", "design": {"channel": "GaN", "host": "Ga", "guest": "Sc", "share": 0.2, "nitrogen": 0.2}, "what": "band alignment of amorphous Ga₀.₈Sc₀.₂O₁.₀₉N₀.₂₇ on GaN(0001)", "method": "The line-up is the mean of 10 stacks in r²SCAN, and the insulator's edges are the median of 6 vibrating cells in dielectric-dependent PBE0. All were quenched with the learned potential PET-MAD. The channel's edges are HSE06's, with spin–orbit coupling. The code is our DFT code, but for the channel's lattice and spin–orbit shift and the permittivity, which are VASP's. The interfaces are abrupt, with no interlayer. A stack has a gap if r²SCAN gives it over 0.3 eV at its one k-point. The others are averaged in, and the barriers are unsound if they are the majority. The optical permittivity is from r²SCAN in VASP.", "check_against_measurements": {"summary": "Barriers for holes were compared with 18 photoemission values from three groups, mostly of simple oxides on GaN. A change of insulator within one group's values was 0.63 eV off, against 1.03 eV for predicting no change, but among the metal oxides alone it was hardly better than predicting no change. Barriers for electrons failed the same check (1.6 eV off, no better than no change), and oxynitrides, the interface's own dipole and the other properties are unchecked.", "properties": {"barrier for holes": {"bar": "missed, with an error in a change of 0.63 eV, where 0.5 was allowed and predicting no change gives 1.03", "least_change_taken_as_resolved": "0.65 eV"}}, "failed": {"barrier for electrons": "an error in a change of 1.63 eV, against a bar of 0.50 and 1.60 for predicting no change"}}, "known_limit": "Against 12 measured cases on GaN and SiC, ten of this method's conduction edges were within about 0.8 eV, as often high as low. MgO's was about 3 eV too low, and that of an oxide of Al and Ti 1.5 eV too high. So a change in the barrier for electrons between insulators was no better than predicting none.", "caveats": ["By our own rule, a cell is partly crystallised if its cations' strongest Bragg peak is over half a perfect crystal's. Glassy ones have 0.15 to 0.4 of it, and some lie between.", "The hybrid's gaps of these glasses can miss those of real films by about 2 eV either way. Silica's is 9.9 eV against a measured 8.9 (Afanas'ev and Stesmans, 2000), and MgO's barriers on GaN are 2.3 eV for holes and 0.1 for electrons, against a measured 1.2 and 2.8 (Supardan and colleagues, 2019)."], "against_photoemission": "This very pair wasn't compared. In the check's Ga₂O₃ on GaN, the insulator's conduction edge over the channel's valence edge is 0.38 eV below one group's measured value, and the barrier for holes is within 0.1 eV of one group's measured value. Nitrogen moves the valence edge, and this design may miss by another amount.", "percent_of_stacks_with_a_gap": 100.0, "channel_gap_ev": 3.154, "values": {"electron_barrier_ev": 0.529, "hole_barrier_ev": 0.408, "insulator_gap_ev": 4.091, "density_g_cm3": 4.756, "optical_permittivity": 3.915}, "standard_errors_of_sampling": {"electron_barrier_ev": 0.123, "hole_barrier_ev": 0.146, "insulator_gap_ev": 0.067, "density_g_cm3": 0.067, "optical_permittivity": 0.059}, "partly_crystallised_but_counted_with_the_rest": {"stacks": "0 of 10", "cells_of_the_glass": "0 of 6"}, "definitions": "The barrier for holes is the channel's valence edge less the insulator's, and that for electrons is the insulator's conduction edge less the channel's. By our own rule, the glass's valence edge passes over one filled level for every 20 anions, which in oxides usually puts it 0.2 to 0.7 eV under the highest, and with nitrogen can put it further. Its conduction edge passes over up to as many empty levels that are spread over fewer than ten atoms.", "run_times": ["r²SCAN and HSE06 on the channel's crystal in our DFT code (4 atoms): 11 s on 16 vCPUs (Intel Xeon).", "melt, quench and vibrations of the glass with PET-MAD, 6 runs (123 atoms): 2,432 to 2,554 s each on 4 vCPUs (AMD EPYC).", "r²SCAN relaxation of the glass in our DFT code, 6 runs (123 atoms): 121 to 533 s each on 16 vCPUs (AMD EPYC, Intel Xeon).", "levels of the glass in our DFT code, once with HSE06 and twice with dielectric-dependent PBE0, 6 runs (123 atoms): 465 to 998 s each on 16 vCPUs (AMD EPYC, Intel Xeon).", "melt and quench of the insulator on the channel with PET-MAD, 10 runs (306 atoms): 738 to 1,969 s each on 16 vCPUs (AMD EPYC, Intel Xeon).", "r²SCAN relaxation of the stack in our DFT code, 10 runs (396 atoms): 461 to 1,216 s each on 16 vCPUs (AMD EPYC, Intel Xeon)."]}